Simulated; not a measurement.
{"formula": "MgZr2Co2", "space_group": "P4/mbm", "property": "magnetic ordering temperature, exchange couplings and magnons", "method": {"name": "r²SCAN linear response, with a classical Monte Carlo", "program": "The DFT code and UppASD 6.0.2"}, "notes": ["The spins are turned slightly, with all the electrons free to relax, and the energy is mapped on E = −Σ J e·e over pairs of unit vectors, so a positive J favours parallel spins.", "The response is on a k-mesh of 500 points, with 112 empty bands and a smearing of 0.1 eV.", "The Curie–Weiss temperature is much rougher than an ordering temperature, and can have the wrong sign where couplings compete.", "A coupling's neighbours are the number of such pairs that an atom of its first site has, on average.", "The remaining notes are on the crystal's structure and ground state.", "r²SCAN puts the magnetic metals Cr, Fe and Co too low in energy beside many of their compounds, so one that has been made can seem unstable, most of all where that element is among its competing phases.", "r²SCAN can give a metal moments that are too large, or that the real one lacks, and can choose the wrong order."], "caution": "Some of these results are doubtful; see the notes after them.", "structure": {"cell": {"a": 7.324, "c": 3.201}, "sites": [["Mg", "2a", 0, 0, 0], ["Zr", "4h", 0.1615, 0.6615, 0.5], ["Co", "4g", 0.3677, 0.8677, 0]], "relaxed_in": "r²SCAN", "starting_structure": "a calculated one from the Open Quantum Materials Database"}, "values": {"neel_temperature_K": 309, "mean_field_temperature_K": 393, "curie_weiss_temperature_K": 348, "model_keeps_the_order": true, "magnon_bandwidth_meV": 222, "fastest_magnon_speed_km_per_s": 22, "slowest_magnon_speed_km_per_s": 14, "mean_spins_with_what_they_induce_μB": {"Co": 1.32}, "chief_couplings": [{"pair": "Co–Co", "distance_Å": 2.74, "neighbours": 1, "spins": "parallel", "J_meV": 7.6}, {"pair": "Co–Co", "distance_Å": 3.2, "neighbours": 2, "spins": "parallel", "J_meV": 18.0}, {"pair": "Co–Co", "distance_Å": 4.05, "neighbours": 4, "spins": "opposed", "J_meV": -3.5}, {"pair": "Co–Co", "distance_Å": 4.21, "neighbours": 2, "spins": "parallel", "J_meV": -6.5}, {"pair": "Co–Co", "distance_Å": 5.16, "neighbours": 8, "spins": "opposed", "J_meV": -1.1}, {"pair": "Co–Co", "distance_Å": 5.72, "neighbours": 2, "spins": "parallel", "J_meV": 3.0}, {"pair": "Co–Co", "distance_Å": 6.4, "neighbours": 2, "spins": "parallel", "J_meV": 12.7}]}, "ground_state": {"method": "r²SCAN", "program": "dft", "energy_above_hull_meV_per_atom": 112, "magnetic_order": "antiferromagnetic"}, "notes_on_the_results": {"notes": ["With all its spins parallel, the crystal lies 36 meV per spin above this order in r²SCAN, which is far more than in the model. So its spins don't follow the model, and none of these values can be relied on.", "In this calculation it is a metal.", "All of one atom's couplings add up to: Co +102 meV. In such a sum each counts as positive where it favours this order. The model fades them out between 7 and 14 Å, and each sum is of the faded ones, though the chief couplings are given whole. In the model, parallel spins lie 5.9 meV per spin above this order, with the structure held.", "In the model this order is stable against every small turn, so no spiral, canting or other order lies lower.", "The magnons are from linear spin-wave theory without anisotropy. The higher magnons would be broadened by the electrons' spin flips."]}, "run_times": {"this_property": ["r²SCAN single point (10 atoms, 80 k-points, spin-polarised, light settings): 16 s on 4 vCPUs (Intel Xeon).", "r²SCAN single point with exchange couplings (10 atoms, 500 k-points, spin-polarised): 16 min on 16 vCPUs (AMD EPYC).", "UppASD, classical Heisenberg Monte Carlo temperature scan with the model's ground state and spin waves (4 spins and 530 couplings per cell, supercells of some thousands of spins): 21 s on 16 vCPUs (Intel Xeon).", "Together these used 4.3 vCPU-hours."]}}